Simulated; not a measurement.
{"formula": "CdGa4As4Se", "space_group": "R3m", "property": "point defect", "of": {"defect": "C on As's site", "site": ["As", "3a", 0, 0, 0.8473]}, "method": {"name": "r²SCAN supercell at one k-point, searched from several starting structures in PBEsol, corrected for its size, and set against HSE06's band edges", "program": "VASP 6.6.1, with our DFT code for the band edges and the permittivity, and pydefect 0.10.1 for the correction", "known_error": "Twenty-four acceptors' levels were 0.26 eV from measured ones on average, and mostly too deep; formation energies were 0.5 eV off for Schottky and Frenkel pairs, nearly all in halides, and a like calculation of neutral oxygen vacancies was 0.8 eV off."}, "notes": ["Only the nearest neighbours are listed, so longer bonds may be left out."], "values": {"host_band_gap_eV": 1.11, "stable_charges": [0, -1], "transition_levels": [{"charges": "0/-1", "above_valence_band_eV": 0.04, "below_conduction_band_eV": 1.07, "kind": "shallow acceptor"}], "formation_energy_with_fermi_level_at_valence_band_top_eV": {"0": 2.31, "-1": 2.35}, "formation_energy_with_fermi_level_in_mid_gap_eV": 1.79, "growth_for_these_energies": {"favours_the_defect": "most", "chemical_potentials_from_elements_at_0_K_eV": {"C": 0.0, "As": -0.91}, "in_equilibrium_with": ["the phases into which the crystal would decompose, in its place", "elemental C", "elemental Ga", "solid GaAs from the Materials Project"]}}, "structure": {"cell": {"a": 4.042, "c": 50.452}, "sites": [["Cd", "3a", 0, 0, 0], ["Ga", "3a", 0, 0, 0.1964], ["Ga", "3a", 0, 0, 0.4004], ["Ga", "3a", 0, 0, 0.5941], ["Ga", "3a", 0, 0, 0.7984], ["As", "3a", 0, 0, 0.0513], ["As", "3a", 0, 0, 0.2453], ["As", "3a", 0, 0, 0.4493], ["As", "3a", 0, 0, 0.8473], ["Se", "3a", 0, 0, 0.6422]], "relaxed_in": "r²SCAN", "starting_structure": "a calculated one from the Materials Project"}, "ground_state": {"method": "r²SCAN", "program": "our DFT code", "energy_above_hull_meV_per_atom": 24, "magnetic_order": "none"}, "notes_on_the_results": {"notes": ["Charges from +1 to −1 were calculated, in a supercell of 70 atoms whose images lie 10.7 Å apart. There, at one mean-value k-point, away from Γ, VASP relaxed ten defect structures with PBEsol, and then, with r²SCAN, the best at each charge that the defect held. A relaxation stops, often at its first step in the second functional, once it is predicted to gain under 4 meV more in the first or 8 meV in the second, and that gain is counted. One that runs out of steps may have up to 50 meV left. The size correction (after Kumagai and Oba) uses a static permittivity of 13.3 to 13.4 by axis. Of three sites it is on the one that is lowest at a charge of −1, by 0.12 and 0.42 eV in PBEsol. Its other charges were started only there, and on another site its levels may differ. Of the four sites that As has, only three were calculated.", "Aligned by the mean electrostatic potential, HSE06's valence-band top lies 0.16 eV below r²SCAN's, and its conduction-band bottom 0.22 eV above r²SCAN's, whose gap is 0.73 eV with the supercell's settings. Unless it is said below, a deep level stays put while those edges move, so its depth changes by that edge's shift.", "The level (0/−1) is shallow: no deeper state of its hole was found by a search that began in PBEsol, and a hydrogen-like model with a calculated band mass of 0.47 free-electron masses binds it by roughly 0.036 eV.", "At a charge of −1, it has 4 Ga at 2.06 Å, where As had 4 Ga at 2.47 Å.", "These energies put the crystal 24 meV per atom above its competing phases of other formulas, which is within the functional's error, so it is taken as level with them, which narrows the chemical potentials' range or fixes them.", "The remaining notes are on the crystal's structure and ground state.", "At its size, the gap in r²SCAN is typically 20 to 40% too narrow, by our tests, and can be under half the real one."]}, "run_times": {"this_property": ["Our DFT code, r²SCAN single point (10 atoms, 49 k-points): 10 s on 4 vCPUs (AMD EPYC).", "Our DFT code, HSE06 single point with band energies (10 atoms, 100 k-points, bands at 1 k-point): 60 min on 16 vCPUs (AMD EPYC).", "Our DFT code, r²SCAN single point with band energies (10 atoms, 100 k-points, bands at 4 k-points): 12 s on 4 vCPUs (AMD EPYC).", "Our DFT code, r²SCAN DFPT Γ-point phonons, permittivity and Born charges with their ground state (10 atoms, 196 k-points, further k-points of its own for the field's response): 2.5 min on 16 vCPUs (AMD EPYC).", "pydefect, finite-size charge corrections, 9 runs: 2 to 3 s each on 4 vCPUs (AMD EPYC), summing to 21 s.", "Its runs, timed or not, include those on the perfect crystal, and any on an element, but not those behind its hull of competing phases."]}}